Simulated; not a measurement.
{"formula": "Mg8Zn3Ga2", "space_group": "Cmmm", "property": "Bader charges", "method": {"name": "r²SCAN, with Bader's analysis of the density", "program": "our DFT code", "known_error": "In our tests on over 100 crystals, our DFT code's and VASP's mean charges of an element differed by 0.01 e in the median, and by about 0.3 e at most, in perchlorates, where our DFT code's match a calculation with all the electrons."}, "notes": ["Sites are numbered by element in the order of the structure's list, and are given only where an element's atoms differ by 0.05 e or more.", "A Bader charge is not an oxidation state: in a salt it's usually smaller, and in an alloy it also counts how the atoms share the space.", "Our own script averages the atoms' charges, and gives any maximum of the density on a bond between two like atoms of a non-metal or metalloid to those atoms.", "Electrons between the atoms, as in an electride, count as an atom's unless the density has a maximum there."], "values": {"mean_charges_e": {"Mg": 1.45, "Zn": -1.88, "Ga": -2.96}, "charges_of_unlike_sites_e": {"Mg1": 1.4, "Mg2": 1.48, "Mg3": 1.45, "Zn1": -1.16, "Zn2": -2.24}, "mean_basin_volumes_Å3": {"Mg": 8.2, "Zn": 35.8, "Ga": 47.9}}, "structure": {"cell": {"a": 9.034, "b": 13.281, "c": 4.482}, "sites": [["Mg", "4i", 0, 0.1192, 0], ["Mg", "4i", 0, 0.3597, 0], ["Mg", "8q", 0.2485, 0.3694, 0.5], ["Zn", "2c", 0.5, 0, 0.5], ["Zn", "4g", 0.2674, 0, 0], ["Ga", "4j", 0, 0.242, 0.5]], "relaxed_in": "r²SCAN", "starting_structure": "a calculated one from the Alexandria database"}, "ground_state": {"method": "r²SCAN", "program": "our DFT code", "energy_above_hull_meV_per_atom": 78, "magnetic_order": "none"}, "run_times": {"this_property": ["Our DFT code, r²SCAN single point with Bader charges (13 atoms, 336 k-points): 14 s on 16 vCPUs (AMD EPYC)."]}}